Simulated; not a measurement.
{"formula": "NpSi", "space_group": "Cmcm", "property": "electric field gradients and quadrupole couplings", "method": {"name": "r²SCAN", "program": "dft", "known_error": "In our tests on 74 crystals, none a known magnet or with a U, 83 quadrupole couplings lay typically 10% from the measured ones, but small ones can be far off, and in four salts with nearly degenerate d orbitals Fe's Mössbauer splittings were mostly 1.6 to 3 times too large."}, "notes": ["The gradients are for atoms at rest. Vzz is the tensor's principal value of largest size. A site's number counts its element's sites in the structure's order.", "Spin–orbit coupling is left out, which can move the gradients at and beside Np. In our tests it moved some heavy elements' by next to nothing, and Bi's in Bi₂Se₃ by over half.", "The gradients are those of the magnetic state, whose order, uneven filling of the orbitals or slight distortion can give a site a gradient or an asymmetry that the structure's symmetry forbids. Where it makes a site's atoms differ, the largest is given.", "The remaining notes are on the crystal's structure and ground state.", "A real form can lie above another if it is made at high pressure or temperature. DFT can also misrank two forms, as r²SCAN puts rutile above anatase, and hcp Co above bcc.", "A partly filled 5f shell has several states in r²SCAN, and a calculation can end in one that is up to 0.1 eV per atom above the lowest, with another gap and another ranking of the magnetic orders. In our tests, r²SCAN's volumes for metals with moments on uranium, plutonium or americium ran from 6% too small to 15% too large.", "The ground state's moments on neptunium are the spins alone, without the orbital moments that spin–orbit coupling brings. The real moments on neptunium, and their order, may be quite different, and in many such metals they vanish.", "DFT can miss strong correlation in the 5f bands of neptunium, so the real states at the Fermi level may be quite different.", "r²SCAN can give a metal moments that are too large, or that the real one lacks, and can choose the wrong order."], "caution": "The crystal's structure or ground state is in some doubt; see the notes after the results.", "structure": {"cell": {"a": 4.414, "b": 12.751, "c": 6.387}, "sites": [["Np", "4c", 0, 0.0524, 0.25], ["Np", "4c", 0, 0.7753, 0.25], ["Si", "8f", 0, 0.4051, 0.0584]], "relaxed_in": "r²SCAN", "starting_structure": "a measured one from the Crystallography Open Database"}, "values": {"sites": {"Np1": {"Vzz_1e21_V_per_m2": null}, "Np2": {"Vzz_1e21_V_per_m2": null}, "Si": {"Vzz_1e21_V_per_m2": -3.09, "asymmetry": 0.73, "Vzz_axis": "along a"}}}, "ground_state": {"method": "r²SCAN", "program": "dft", "energy_above_hull_meV_per_atom": 24, "magnetic_order": "antiferromagnetic"}, "notes_on_the_results": {"notes": ["In 10²¹ V/m², Vzz comes out as +28.2 (asymmetry 0.09) at Np1 and +17.0 (asymmetry 0.14) at Np2. That isn't given as a value, since the f shell may be partly filled, and this calculation can't be relied on for which of its orbitals are filled.", "By Löwdin's projections, Si's p orbital along the axis of Vzz holds 1.03 electrons, and the two across it 0.89 each on average. These counts move charge from anions to cations, so they compare only between sites with like neighbours, and to about 0.03 electron. In our tests an imbalance of under 0.2 electron followed the gradient poorly.", "The remaining notes are on the crystal's structure and ground state.", "Its volume ends 7% larger than in the measured structure from which it began, which is beyond the usual error.", "The crystal lies 24 meV per atom above another structure of this formula, a measured one (COD 1531249) in space group Pnma.", "In its magnetic order, a distortion shifts atoms by up to 0.02 Å, which is averaged out in the structure that is given."]}, "run_times": {"this_property": ["r²SCAN single point with electric field gradients, with its SCF unconverged (16 atoms, 560 k-points, spin-polarised): 9.4 min on 16 vCPUs (AMD EPYC).", "r²SCAN single point with electric field gradients (16 atoms, 560 k-points, spin-polarised): 14 min on 32 vCPUs (AMD EPYC).", "r²SCAN single point with electric field gradients (16 atoms, 288 k-points, spin-polarised): 4.8 min on 16 vCPUs (AMD EPYC).", "r²SCAN single point (16 atoms, 288 k-points, spin-polarised): 5.9 min on 16 vCPUs (AMD EPYC).", "Together these used 13 vCPU-hours."]}}